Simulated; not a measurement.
{"formula": "KLiNp2Te4", "space_group": "Cmcm", "property": "orbital make-up of the electronic states", "method": {"name": "r²SCAN+rVV10, with Löwdin's projections of the states", "program": "our DFT code", "known_error": "In our tests on 61 crystals, our DFT code and VASP agreed within 0.05 eV on a centre and 1 point on a share nine times in ten, but another choice of orbitals often changes a share by 10 to 60% of itself, and typically moves a centre by 0.1 eV, or by 0.3 for an early metal's d and 0.7 for a metal's p."}, "notes": ["Our DFT code projects the states on free atoms' orbitals, made orthogonal by Löwdin's method, and our own script averages over energy, so counts and shares are approximate.", "A shell's centre is the mean energy of the middle 80% of its filled states, over all its element's atoms, and its marks are the means around their 10% and 90% points. Its count includes its share of the bonds, so a formally empty shell has one too.", "Energies are from the valence-band top, and states are counted down to −12 eV, or −17 for K 3p, Np 6d, Te 5s and Te 5p. A shell may have gaps between its marks, so its centre is a mean and needn't be a level. Weight in a distant band can pull a mark far out, and the centre too.", "In reality the 5f states of Np are much changed by spin–orbit coupling and by correlation, which are left out, so their figures are only a rough guide.", "The shares of the highest filled and the lowest empty state are means over any states that are degenerate with them. Those within 0.3 eV can differ, since a flatter band nearby can outweigh that state.", "The rest of the states lies in shells that aren't named, such as most elements' outer s, or in no orbital, as between the atoms. Most metals' empty p shells aren't projected on, so their neighbours' counts and shares take in part of that weight.", "The d shell of Np is wide enough to take in part of the neighbours' states, so its weight in the filled states can be too high.", "These states are calculated without spin–orbit coupling, which would split Te 5p.", "The remaining notes are on the crystal's structure and ground state.", "A partly filled 5f shell has several states in r²SCAN, and a calculation can end in one that is up to 0.1 eV per atom above the lowest, with another gap and another ranking of the magnetic orders.", "The ground state's moments on neptunium are the spins alone, without the orbital moments that spin–orbit coupling brings. The real moments on neptunium, and their order, may be quite different, or they may vanish.", "Spin–orbit coupling, which is left out, splits the 5f bands of neptunium, and may change the band gap markedly.", "r²SCAN+rVV10 can choose the wrong magnetic order, or give one to a crystal that really has none."], "caution": "The crystal's structure or ground state is in some doubt; see the notes after the results.", "values": {"filled_shells": {"K 3p": {"electrons_per_atom": 6.0, "centre_eV": -14.43, "lower_mark_eV": -14.5, "upper_mark_eV": -14.4}, "Np 6d": {"electrons_per_atom": 2.0, "centre_eV": null, "lower_mark_eV": null, "upper_mark_eV": -1.7}, "Np 5f": {"electrons_per_atom": 4.2, "centre_eV": -1.0, "lower_mark_eV": -1.9, "upper_mark_eV": -0.6}, "Te 5s": {"electrons_per_atom": 1.7, "centre_eV": -10.9, "lower_mark_eV": -11.3, "upper_mark_eV": -10.4}, "Te 5p": {"electrons_per_atom": 4.7, "centre_eV": -2.5, "lower_mark_eV": -3.7, "upper_mark_eV": -1.5}}, "shares_within_0.3_eV_of_the_valence_band_top_percent": {"Np 5f": 60, "Te 5p": 34, "Np 6d": 4, "the rest": 1}, "shares_within_0.3_eV_of_the_conduction_band_bottom_percent": {"Np 6d": 66, "Np 5f": 20, "Te 5p": 8, "the rest": 5}, "shares_of_the_highest_filled_state_percent": {"Np 5f": 56, "Te 5p": 43, "the rest": 1}, "shares_of_the_lowest_empty_state_percent": {"Np 6d": 78, "Np 5f": 10, "Te 5p": 6, "the rest": 6}, "other_spins_edge_below_the_valence_band_top_eV": 1.13, "other_spins_edge_above_the_conduction_band_bottom_eV": 0.61, "top_and_bottom_have_opposite_spins": false}, "structure": {"cell": {"a": 4.548, "b": 14.996, "c": 15.827}, "sites": [["K", "4c", 0, 0.1131, 0.25], ["Li", "4c", 0, 0.84, 0.25], ["Np", "8f", 0, 0.3663, 0.0632], ["Te", "4a", 0, 0, 0], ["Te", "4c", 0, 0.4383, 0.25], ["Te", "8f", 0, 0.2689, 0.613]], "relaxed_in": "r²SCAN+rVV10", "starting_structure": "a calculated one from the Alexandria database"}, "ground_state": {"method": "r²SCAN+rVV10", "program": "our DFT code", "energy_above_hull_meV_per_atom": 0, "magnetic_order": "ferromagnetic"}, "notes_on_the_results": {"notes": ["Part of Np 6d lies far down, among the s bands, which pull its lower mark down to −10.5 eV, and can pull its centre too, which comes out at −3.54 eV, so neither is given as a value.", "The highest energy at which K 3p holds most of the states is −14.37 eV, and the next band begins 2.65 eV above that.", "The remaining notes are on the crystal's structure and ground state.", "The gap depends on the magnetic order: on the k-points of the final runs in r²SCAN+rVV10, an order with opposed spins at +4.8 meV per Np has a gap about 0.6 eV wider than the given order's.", "In r²SCAN+rVV10, a gap as narrow as this crystal's is often half the real one, or less."]}, "run_times": {"this_property": ["Our DFT code, r²SCAN+rVV10 single point with density of states (16 atoms, 147 k-points, 676-point k-mesh for the density of states, spin-polarised): 11 min on 16 vCPUs (Intel Xeon)."]}}